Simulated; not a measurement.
{"formula": "Zn2Sn2AsP3", "space_group": "C2", "property": "point defect", "of": {"defect": "Sn on Zn's site"}, "method": {"name": "HSE06 supercell at one k-point, with the atoms held where r²SCAN left them after a search in PBEsol, and corrected for its size", "program": "VASP 6.6.1, with our DFT code for the band gap and the permittivities, and pydefect 0.10.1 for the correction"}, "notes": ["Charges from +2 to −4 were calculated, in a supercell of 48 atoms whose images lie 10.7 Å apart. There, at one mean-value k-point, away from Γ, VASP relaxed 24 defect structures with PBEsol, and then, with r²SCAN, the best at each charge that the defect held. A relaxation stops, often at its first step in the second functional, once it is predicted to gain under 4 meV more in the first or 8 meV in the second, and that gain is counted. One that runs out of steps may have up to 50 meV left. The size correction (after Kumagai and Oba) uses a static permittivity of 13.2 to 13.7 by axis.", "Only the nearest neighbours are listed, so longer bonds may be left out."], "caution": "Some of these results are doubtful; see the notes after them.", "structure": {"cell": {"a": 12.781, "b": 5.695, "c": 5.71, "beta": 116.55}, "sites": [["Zn", "4c", 0.1293, 0, 0.8695], ["Sn", "4c", 0.1256, 0.512, 0.379], ["As", "2a", 0, 0.229, 0], ["P", "2b", 0, 0.7797, 0.5], ["P", "4c", 0.2501, 0.2582, 0.7693]], "relaxed_in": "r²SCAN", "starting_structure": "a calculated one from the Open Quantum Materials Database"}, "values": {"host_band_gap_eV": 1.39, "stable_charges": [2, 0], "further_charges_may_be_stable": true, "transition_levels": [{"charges": "+2/0", "above_valence_band_eV": 1.29, "below_conduction_band_eV": 0.11}]}, "ground_state": {"method": "r²SCAN", "program": "our DFT code", "energy_above_hull_meV_per_atom": 3, "magnetic_order": "none"}, "notes_on_the_results": {"notes": ["VASP then ran HSE06 on five of the defect's structures and on the perfect cell, with the atoms held. Those are the states that were stable in r²SCAN or might become so, and the hybrid hasn't tested any other charge. The valence-band top is the perfect cell's highest level, moved by r²SCAN's step from its k-point to the true top, and the gap of 1.4 eV is HSE06's by our DFT code. These values leave out spin–orbit coupling, which narrows the ground state's gap by 0.04 eV.", "As the Fermi level rises through the gap, the defect's charge goes from +2 to 0. (+2/0) lies 1.29 eV above the valence-band top and 0.11 eV below the conduction-band bottom. It takes more than one electron at once, but there the charge +1 lies 0.03 eV higher, so near that a negative U isn't shown. No negative state was found to be stable in the gap (though the crossing (0/−1) lies only 0.47 eV inside the conduction band).", "Counting from the valence-band top, the study from r²SCAN's energies, in the same gap, has (+2/+1) at 1.21 eV; (+1/0) at 1.22 eV.", "At a charge of +2, it has 3 P at 2.52 Å and 1 As at 2.59 Å, where Zn had 3 P at 2.38 Å and 1 As at 2.47 Å. At a charge of 0, it has 3 P at 2.58 to 2.61 Å and 1 As at 3.08 Å, where Zn had 3 P at 2.38 Å and 1 As at 2.47 Å, and lies 0.9 Å off the site.", "At a charge of −4 at least one starting structure didn't settle, or rearranged the whole cell, and is left out.", "The remaining notes are on the crystal's structure and ground state.", "At its size, the gap in r²SCAN is typically 20 to 40% too narrow, by our tests, and can be under half the real one."], "on_the_method": {"known_error": "This sort of defect wasn't checked systematically, but donors' levels deeper than 0.1 eV were 0.3 eV from measured ones on average, and anion vacancies' 0.5 eV."}}, "run_times": {"this_property": ["Our DFT code, r²SCAN single point (8 atoms, 48 k-points): 13 s on 4 vCPUs (Intel Xeon Platinum 8488C).", "Our DFT code, HSE06 single point with band energies (8 atoms, 75 k-points, bands at 3 k-points): 86 s on 16 vCPUs (Intel Xeon).", "Our DFT code, r²SCAN single point with band energies (8 atoms, 5×5×5 k-mesh, bands at 4 k-points): 14 s on 4 vCPUs (Intel Xeon).", "Our DFT code, r²SCAN DFPT Γ-point phonons, permittivity and Born charges with their ground state (8 atoms, 128 k-points, 9×9×9 k-mesh for the density and further k-points of its own for the field's response): 2.2 min on 16 vCPUs (AMD EPYC).", "pydefect, finite-size charge corrections, 33 runs: 2 to 4 s each on 4 vCPUs, summing to 77 s.", "Its runs, timed or not, include those on the perfect crystal, and the semilocal search for the defect's structures."]}}